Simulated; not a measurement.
{"step": "Ru(cymene)(tmm)* → Ru(cymene)* + tmm*", "covered_by": "H*, 8 in the cell, or 5.0 a nm²", "abbreviations": {"tmm": "trimethylenemethane, C4H6", "cymene": "p-cymene, C10H14"}, "face": "Ru(0001)", "about": "Part of a network of reactions for the thermal atomic layer deposition of Ru on itself. The slab was cut from the crystal at rev-vdW-DF2's lattice (a = 2.711, c = 4.276 Å), and is 6.4 Å thick, with its lowest 50% of atoms held. In rev-vdW-DF2's tests of this slab with Cl, CO and an adatom, a finer k-mesh than the energies' moved an energy of adsorption by up to 0.01 eV (0.5%), a wider cell (where the site was the same) by 0.01 eV (0.6%), and more held layers by 0.07 eV (3.3%), where the percentages are of those energies' mean size.", "method": "Plane-wave PAW DFT in our DFT code. rev-vdW-DF2 made the structures and vibrations, from starts that learned potentials proposed, and r²SCAN+rVV10, optB88-vdW and RPBE are single points on those structures. optB88-vdW is close kin to rev-vdW-DF2, so their agreement shows little. RPBE has no dispersion, so it binds large fragments too weakly, to the slab and to each other. A star marks what is adsorbed. Energies are electronic, with no zero-point energy unless they say so. PET-MAD ran with D3 dispersion. The slab is Ru100, with its lowest 50 atoms held, in a cell of 1.59 nm² by 25 Å, with a dipole correction. Its k-mesh is 2×2 shifted for structures and 3×3 shifted for energies, which are extrapolated from a Gaussian smearing of 0.2 eV. Each energy had a search for lower electronic states. rev-vdW-DF2's also tested for a magnet, and the other methods have spin only where it found one. In a bond or a structure the slab's atoms are marked (s) and the layer's (l), and z is from the slab's highest atom under the layer alone. Atoms count as bonded within 1.22 times the sum of their covalent radii plus 0.1 Å, and hollows of different stacking aren't told apart. Wavenumbers are with the slab held still, so by the reduced mass the stretch of a bond to one of its atoms is too low, by up to about half where that atom is much the lighter. The layer is held still too, so the stretch of a heavy atom's bond to one of its light atoms can be several times too low. The layer's copies are spectators, and whatever the equation names is added to them. Every structure has that same count, which stay whole on the slab but are arranged anew, and its energy is taken against the layer alone, as its own search arranged it, which needn't be the lowest way. What is added can squeeze the spectators into the rest of a small cell, which can cost more than on a wide face at this coverage. Only a metal atom that is added, bare or in a complex, may bond to spectators, and not if one of its ligands is their like. Any other bond to one counts as another species, and so as another step. Whether such a layer would form, or last at a process's temperature, isn't tested here. Each reactant and product is at its lowest found, in a cell of its own with the whole layer. But Ru(cymene)(tmm)* was sought by landing the free molecule, so a lower form may lie behind a barrier. A path may pass through such a form, and the values still count from the given one.", "the_layer_alone_in_rev-vdW-DF2": {"copies_by_their_bonds": {"H to 3 Ru": 8}}, "search": "The learned potential PET-MAD began 64 scans, tried tops in 80 further arrangements of the spectators, and refined the lowest. DFT tried 1 of its lowest paths, and a lower one may exist. Moves between sites, of the spectators too, are taken to be faster than the step.", "known_errors": ["Against 15 barriers of small molecules on Ru, Rh, Ir and NiAl, derived from measurements (three are those of functionals that match molecular beams, one of them RPBE), the mean absolute error was 0.41 eV (46% of the mean size) in rev-vdW-DF2, 0.50 (55%) in r²SCAN+rVV10, 0.35 (39%) in optB88-vdW and 0.16 (18%) in RPBE. On average rev-vdW-DF2 put the 7 from the gas 0.56 eV (77%) too low, the 5 splittings on the surface 0.29 eV (31%) too low and the 3 recombinations 0.28 eV (22%) too high. In rev-vdW-DF2, 29 differences between them of over 0.2 eV (0.87 on average) were 58% off, and 86% had the right sign. So rev-vdW-DF2 missed our pass mark (0.2 eV and 25%, with differences under 50% off and 85% right in sign). RPBE met it. Trends between faces are barely tested. No measured case had a halogen, a precursor or a large ligand, or was on Mo or a silicide.", "In all 26 whole reactions that were checked against tabulated enthalpies (of metal halides, carbonyls and RuO₄), all four methods put the way from the gaseous precursor to the film too far uphill, by a mean 1.6 to 1.9 eV a molecule (47% to 57% of the mean size). Their spread doesn't show this error, and how it's shared among the steps is unknown.", "That check is of clean faces. Among spectators only two values were checked, water's binding among O on Ru and CO's barrier to burning among O on Rh (with 0.44 of a layer, against the measured 0.5), and the mean absolute error was 0.18 eV (20% of the mean size) in rev-vdW-DF2, 0.33 (37%) in r²SCAN+rVV10, 0.18 (21%) in optB88-vdW and 0.27 (30%) in RPBE. These are too few for a pass.", "A lower arrangement may exist. A fragment that is no step's reactant has seldom had such a start.", "Of 161 random states and tops on covered faces, a search twice as long from another seed found one lower by over 0.1 eV for 29 (18%), by 1.12 eV at most, and only a higher one for 25. It found one for 1 of the 2 that had none.", "In 14 random cases with no spin in the narrower cells, VASP's r²SCAN+rVV10 gave the saddles' heights over their two ends within 0.008 eV of this program's on average (1.0% of their mean size), and 0.04 eV at worst."], "outcome": "The top is a saddle that was converged on DFT's forces, with a negative curvature along its mode. DFT relaxations from its two sides gave the structures before and after it. Those could stop at 0.05 eV/Å, so either may be a shelf and no true minimum. It's the highest point of a path of several stages, not all of which DFT followed. The reactants are still whole on both sides of this saddle, so it only changes how they're bound. ", "top_above_the_reactants_eV": {"covered": {"rev-vdW-DF2": 0.92, "r²SCAN+rVV10": 1.02, "optB88-vdW": 0.86, "RPBE": 0.41, "range": "0.61 eV, 76% of their mean size (0.16 eV without RPBE)"}}, "top_above_the_free_molecule_eV": {"covered": {"rev-vdW-DF2": -0.72, "r²SCAN+rVV10": -1.08, "optB88-vdW": -0.75, "RPBE": 1.64, "range": "2.72 eV, 260% of their mean size (0.36 eV without RPBE)", "signs": "differ, but only by RPBE's"}}, "rates": {"about": "By transition-state theory, at kT/h over the highest in free energy of the top and the two sides, with no tunnelling, diffusion or count of equivalent paths. Where two fragments meet, a constant is per site, and is to be multiplied by both coverages. The adsorbate's atoms vibrate harmonically on a rigid slab, with imaginary modes and those under 50 cm⁻¹ raised to that, which understates the entropy of what is loosely bound. They leave out the layer's own vibrations and the entropy of its arrangements. The products apart have no energy here, so no rise to them is counted.", "°C": [200, 300, 400], "forward": {"rev-vdW-DF2_zero_point_change_to_the_top_eV": -0.14, "rev-vdW-DF2_prefactor_over_the_top_at_300_°C_per_s": "8.5e+12", "log10_rate_constant_per_s": {"rev-vdW-DF2": [4.7, 6.1, 7.2], "r²SCAN+rVV10": [3.5, 5.2, 6.4], "optB88-vdW": [5.3, 6.7, 7.6], "RPBE": [10.0, 10.6, 10.9], "range": [6.5, 5.4, 4.5], "range_without_RPBE": [1.8, 1.5, 1.2]}}, "from_the_gas": {"about": "Of an ideal gas that is trapped at every collision, and then either leaves or takes this step, on 15 sites a nm². It assumes a free way to where the path begins, which may be a ready hole in the layer, so the real chance may be orders of magnitude lower.", "collisions_per_site_and_s_at_10_Pa": [4700.0, 4300.0, 4000.0], "log10_chance_per_collision_if_the_way_in_is_free": {"rev-vdW-DF2": [0.0, 0.0, 0.0], "r²SCAN+rVV10": [0.0, 0.0, 0.0], "optB88-vdW": [0.0, 0.0, 0.0], "RPBE": [-21.4, -18.6, -16.6], "range": [21.4, 18.6, 16.6], "range_without_RPBE": [0.0, 0.0, 0.0]}}}, "in_rev-vdW-DF2": {"apart": {"Ru(cymene)(tmm)*": "C to 1 Ru (×3); H to 1 Ru"}, "along_the_path": {"before": {"eV_against_the_top_on_the_structures_mesh": -0.63, "parting_Ru1–C5_Å": 2.04, "bonded": "C to 1 Ru (×2); H to 1 Ru (×2)"}, "top": {"eV_against_the_top_on_the_structures_mesh": 0.0, "parting_Ru1–C5_Å": 2.16, "bonded": "Ru to 1 Ru; C to 1 Ru (×2)"}, "after": {"eV_against_the_top_on_the_structures_mesh": -1.33, "parting_Ru1–C5_Å": 2.75, "bonded": "Ru to 1 Ru; C to 1 Ru (×3)"}}, "at_the_top": {"bonds_to_the_slab_Å": {"Ru1–Ru(s)": [3.15], "C2–Ru(s)": [2.14], "C9–Ru(s)": [2.14]}, "own_bonds_Å": {"Ru1–C2": 2.38, "Ru1–H3": 2.01, "C2–H3": 1.22, "Ru1–C5": 2.16, "C2–C5": 1.46, "C5–C6": 1.39, "Ru1–C9": 2.36, "C5–C9": 1.46, "Ru1–H10": 2.01, "C9–H10": 1.22, "Ru1–C16": 2.24, "C12–C16": 1.5, "Ru1–C17": 2.21, "C16–C17": 1.43, "Ru1–C19": 2.23, "C17–C19": 1.42, "Ru1–C21": 2.25, "C19–C21": 1.42, "C21–C22": 1.51, "C22–C24": 1.54, "C22–C28": 1.53, "Ru1–C32": 2.23, "C21–C32": 1.43, "Ru1–C34": 2.25, "C16–C34": 1.42, "C32–C34": 1.43}, "bader_charge_e": 0.12, "bader_charges_e": {"Ru1": 0.61, "C2": -0.27, "C5": -0.07, "C6": -0.07, "C9": -0.27, "C12": 0.04, "C16": -0.05, "C17": -0.09, "C19": -0.09, "C21": -0.06, "C22": 0.07, "C24": 0.02, "C28": 0.02, "C32": -0.09, "C34": -0.07}, "work_function_eV": {"the_layer_alone": 5.3, "with_it": 3.62}, "moment_of_the_cell_μB": 0.25, "wavenumbers_cm-1": "235i 39 44 49 73 80 82 108 119 126 154 174 198 218 223 236 256 265 282 291 299 330 342 349 389 409 430 481 496 508 530 538 571 596 614 641 673 683 790 794 799 819 833 855 877 902 907 911 913 945 963 968 984 986 1017 1028 1040 1070 1099 1121 1129 1189 1197 1206 1210 1255 1278 1300 1308 1345 1355 1368 1370 1372 1374 1425 1429 1434 1436 1446 1449 1457 1466 1473 1506 1744 1756 2801 2932 2936 2938 2940 2995 2995 2997 3000 3010 3011 3023 3030 3033 3049 3079 3098 3148", "to_the_nearest_spectators_Å": ["H23–H(l) 2.85", "H26–H(l) 2.98", "C9–H(l) 3.30"]}}, "notes": ["The clean face's top is no saddle.", "The two faces' tops are bound in unlike ways, so their difference includes a change of path.", "In RPBE the reactant lies above the free molecule at this structure, so barriers and rates from that state mean little there."], "doubts": ["The barrier to getting through the layer from the gas has no estimate here, and may be what limits this step."], "run_times": ["a search for a fragment's layers with the learned potential PET-MAD (138 atoms): 2,236 s on 16 vCPUs (AMD EPYC).", "anneals by molecular dynamics, and relaxations with a learned potential, and not DFT (108 atoms): 97 s on one shared H100.", "relaxations with a learned potential, and not DFT (108 atoms): 1 s on one shared H100.", "rev-vdW-DF2 relaxation of a slab in our DFT code, 5 runs (108 atoms): 61 to 95 s each on 16 vCPUs (AMD EPYC).", "rev-vdW-DF2 single point on a slab in our DFT code, with a search for lower electronic states, 3 runs (108 atoms): 51 to 1,059 s each on 16 vCPUs (AMD EPYC).", "a search for a fragment's poses with the learned potential PET-MAD (135 atoms): 1,266 s on 16 vCPUs (AMD EPYC).", "a search for a step's saddles with the learned potential PET-MAD, 2 runs (135 to 143 atoms): 7,421 to 9,170 s each on 16 vCPUs (AMD EPYC).", "a search for a fragment's poses among spectators with the learned potential PET-MAD (143 atoms): 504 s on 16 vCPUs (AMD EPYC).", "rev-vdW-DF2 search for a saddle and its ends in our DFT code, with the learned potential PET-MAD choosing the steps (143 atoms): 31,577 s on 16 vCPUs (Intel Xeon).", "r²SCAN+rVV10 single point on a slab in our DFT code, with a search for lower electronic states (108 atoms): 296 s on 16 vCPUs (AMD EPYC).", "optB88-vdW single point on a slab in our DFT code, with a search for lower electronic states (108 atoms): 98 s on 16 vCPUs (AMD EPYC).", "RPBE single point on a slab in our DFT code, with a search for lower electronic states (108 atoms): 99 s on 16 vCPUs (AMD EPYC).", "rev-vdW-DF2 single point on a slab in our DFT code, with a search for lower electronic states (143 atoms): 748 s on 32 vCPUs (AMD EPYC).", "r²SCAN+rVV10 single point on a slab in our DFT code, with a search for lower electronic states (143 atoms): 1,055 s on 32 vCPUs (Intel Xeon).", "optB88-vdW single point on a slab in our DFT code, with a search for lower electronic states (143 atoms): 428 s on 32 vCPUs (AMD EPYC).", "RPBE single point on a slab in our DFT code, with a search for lower electronic states (143 atoms): 496 s on 32 vCPUs (AMD EPYC).", "rev-vdW-DF2 force constants of an adsorbate by finite differences in our DFT code, 6 runs (143 atoms): 2,342 to 8,018 s each on 16 vCPUs (AMD EPYC, Intel Xeon)."]}